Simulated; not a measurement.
{"material": "amorphous Mg₁O₀.₆₁N₀.₂₆ on Si₃Ge", "family": "amorphous insulators on silicon, germanium and other cubic channels", "design": {"channel": "Si3Ge", "host": "Mg", "guest": null, "share": 0.4, "nitrogen": 0.3}, "what": "band alignment of amorphous Mg₁O₀.₆₁N₀.₂₆ and Si₃Ge(001), as the mean of 10 stacks", "method": "A stack is periodic, with two abrupt interfaces on Si₃Ge(001), and has no native oxide, interlayer, hydrogen or fixed charge. The insulator has just enough extra anions to take the electrons of the faces' cut bonds. The channel is an unstrained, ordered cell of eight atoms, and not a random alloy. The insulator was melted and quenched between the faces by the learned potential PET-MAD, with every mass set to 25 u, under restraints that keep the channel whole, its back bonds free of anions, the anions apart and the film unpolarised. Then r²SCAN relaxed it for up to about eight steps at one k-point, with the channel's inner planes held, and lined up the two sides by the potentials at their atoms. The insulator's edges are medians over 6 cells of the glass alone, which PET-MAD quenched and r²SCAN relaxed. They are from PBE0 with 1/ε∞ of exact exchange, in one snapshot of PET-MAD's zero-point and 300 K vibrations. The channel's edges are HSE06's at r²SCAN's lattice, with the valence edge raised as spin–orbit coupling raises r²SCAN's. The code is our DFT code, but for the channel's lattice and spin–orbit shift and the glass's ε∞, which are VASP's. The optical permittivity is from r²SCAN in VASP.", "check_against_measurements": {"summary": "This method failed its check, against internal photoemission from one group on 12 channels and photoemission from seven groups on silicon. Between channels, a change in the insulator's conduction edge over the channel's valence edge was 0.68 eV off (root mean square), where 0.5 was allowed and predicting no change gives 0.70. A change of insulator was 0.69 eV off for electrons, against 0.64, and 0.87 for holes, against 0.92. Without silica, both were about twice as far off as predicting no change. Against internal photoemission, the conduction edges of insulators other than silica lay 0.5 eV too low on silicon, on average, and 0.5 eV too high on germanium. Barriers for holes were 0.7 eV too high on average, and Al₂O₃'s and HfO₂'s on silicon 0.9 to 2.3 eV too high. Nine of the alloy channels weren't compared, SiGe among them. The channel's gap, which the barrier for electrons subtracts, is unchecked, as are the density, the permittivity and the bonds.", "properties": {}}, "caveats": ["The potential feels no long-range field, and it sets where the ions near the interface end up, and so the interface's dipole. Melting eight pairs again in r²SCAN moved their mean barriers by up to 0.7 eV, and the standard errors leave that out.", "A stack has a gap if r²SCAN gives it over 0.3 eV at its one k-point. The others are averaged in, and the mean is unsound if they are the majority.", "By our own rule, a cell is partly crystallised if its cations' strongest Bragg peak is over half a perfect crystal's. Glassy ones have 0.15 to 0.4 of it, and some lie between.", "The hybrid's gaps of these glasses can miss those of real films by about 2 eV either way. Silica's is 9.9 eV against a measured 8.9 (Afanas'ev and Stesmans, 2000)."], "against_photoemission": "This very pair wasn't compared. In the check's MgO on Si, the insulator's conduction edge over the channel's valence edge is 0.80 eV below one group's measured value, and the barrier for holes is 0.31 eV above what follows from that group's gap of the insulator. Nitrogen moves the valence edge, and this design may miss by another amount.", "percent_of_stacks_with_a_gap": 60.0, "channel_gap_ev": 0.915, "values": {"electron_barrier_ev": 0.567, "hole_barrier_ev": 1.772, "insulator_gap_ev": 3.254, "density_g_cm3": 2.766, "optical_permittivity": 3.708}, "standard_errors_of_sampling": {"electron_barrier_ev": 0.159, "hole_barrier_ev": 0.15, "insulator_gap_ev": 0.13, "density_g_cm3": 0.023, "optical_permittivity": 0.009}, "standard_deviation_between_stacks_ev": 0.439, "with_the_glass_edges_from": {"r2scan": {"electron_barrier_ev": 0.249, "hole_barrier_ev": 0.726}, "hse06": {"electron_barrier_ev": 0.286, "hole_barrier_ev": 1.35}, "dielectric_dependent_pbe0_at_rest": {"electron_barrier_ev": 0.652, "hole_barrier_ev": 1.836}}, "partly_crystallised_but_counted_with_the_rest": {"stacks": "1 of 10", "cells_of_the_glass": "0 of 6"}, "definitions": "The barrier for holes is the channel's valence edge less the insulator's, and that for electrons is the insulator's conduction edge less the channel's. By our own rule, the glass's valence edge passes over one filled level for every 20 anions, which in oxides usually puts it 0.2 to 0.7 eV under the highest, and with nitrogen can put it further. Its conduction edge passes over up to as many empty levels that are spread over fewer than ten atoms.", "run_times": ["r²SCAN and HSE06 on the channel's crystal in our DFT code (8 atoms): 120 s on 16 vCPUs (Intel Xeon).", "melt, quench and vibrations of the glass with PET-MAD, 6 runs (140 atoms): 3,152 to 3,461 s each on 4 vCPUs (AMD EPYC).", "r²SCAN relaxation of the glass in our DFT code, 6 runs (140 atoms): 93 to 361 s each on 16 vCPUs (AMD EPYC).", "levels of the glass in our DFT code, once with HSE06 and twice with dielectric-dependent PBE0, 6 runs (140 atoms): 344 to 725 s each on 16 vCPUs (AMD EPYC, Intel Xeon).", "melt and quench of the insulator on the channel with PET-MAD, 10 runs (261 atoms): 806 to 1,493 s each on 16 vCPUs (AMD EPYC, Intel Xeon).", "r²SCAN relaxation of the stack in our DFT code, 10 runs (261 atoms): 127 to 696 s each on 16 vCPUs (AMD EPYC, Intel Xeon)."]}